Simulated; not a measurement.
{"formula": "NiCu3", "space_group": "P4/mmm", "property": "optical response and colour of a metal", "method": {"name": "r²SCAN", "program": "dft", "known_error": "In our tests on 21 metals, its reflectance near 633 nm missed the measured one by 4 percentage points in the median, but by 19 to 28 in copper, TiN and AuAl₂, and in an earlier test by 38 in VN."}, "notes": ["The spectrum is that of independent particles, without local fields or spin–orbit coupling. The free electrons' damping isn't calculated, but taken as 0.1 eV. The transitions between bands are smeared by 0.1 eV, and their lifetimes, which would smooth peaks and dips, are left out.", "A reflectance is a flat surface's at normal incidence, and the colour is that of its mirror reflection in daylight. They and ε are means over polarisations. The film is free-standing and has that mean ε, and the sunlight is AM1.5G. The sphere is far smaller than the wavelength, and a value for a range is a mean over photon energy.", "r²SCAN puts the filled d bands of Cu too high, so any transitions from them begin too low, in a true metal by some tenths of an eV.", "The lowest plasmon is taken as the first energy at which ε₁ rises through zero with an ε₂ under 2, or under 5 if that zero is sharp. The strongest peak of energy loss can lie far higher. Over 8 eV ε₁ often grazes zero, so the plasmon can be many eV wide, and another zero could have counted. Its energy hasn't been tested against measurement."], "structure": {"cell": {"a": 2.509, "c": 7.075}, "sites": [["Ni", "1a", 0, 0, 0], ["Cu", "1b", 0, 0, 0.5], ["Cu", "2h", 0.5, 0.5, 0.2452]], "relaxed_in": "r²SCAN", "starting_structure": "a calculated one from the Alexandria database"}, "values": {"unscreened_plasma_energy_of_free_electrons_eV": 6.57, "least_unscreened_plasma_energy_over_polarisations_eV": 6.49, "polarisation_of_plasmon_and_onset": "none, as they are those of the mean ε", "lowest_plasmon_eV": 10.8, "interband_onset_eV": null, "reflectance_percent": {"450 nm": 59, "550 nm": 64, "633 nm": 67, "650 nm": 68}, "permittivity_at_633_nm": {"ε1": -12, "ε2": 17}, "interband_ε2": {"0.5 eV": 58, "0.75 eV": 33, "1 eV": 32, "1.25 eV": 28, "1.5 eV": 20, "2 eV": 16, "3 eV": 9.4, "5 eV": 5.1}, "plasmonic_quality_−ε1/ε2_at_633_nm": 0.69, "colour_CIELAB": {"L*": 84, "a*": 1, "b*": 5, "C*": 5}, "sunlight_absorbed_by_an_opaque_piece_percent": 29, "daylight_through_a_10_nm_film_percent": 28, "width_of_hyperbolic_range_eV": 0.0, "absorption_of_a_small_sphere_in_water_um2_per_um3": {"400 to 700 nm": 20, "700 to 1350 nm": 4.0}, "mean_interband_ε2_from_800_to_2500_nm": 32}, "ground_state": {"method": "r²SCAN", "program": "dft", "energy_above_hull_meV_per_atom": 29, "magnetic_order": "none"}, "notes_on_the_results": {"notes": ["The free electrons' plasma energy is 6.57 eV (6.6 across c and 6.5 along c). The mean ε₁ first rises through zero at 4.77 eV, but with an ε₂ of 4.3 that is too damped to count as a plasmon. With such a loss a zero counts only if its width is under a fifth of its energy, and this one's width is 1.35 eV. The lowest zero that is sharp, or has little loss, is the plasmon at 10.80 eV.", "Up to 8 eV, the mean ε₂ of the transitions between bands has a local peak of 9.0 at 5.2 eV. It is already over 1 at 0.3 eV, the lowest energy that is looked at, so no onset is given. A clear window, in which it stays under 1 just above the plasmon, is looked for only where the plasmon lies under 5 eV.", "At 633 nm, depending on the polarisation, it reflects 69% across c and 65% along c, a contrast of 3 points by the unrounded values.", "Between 0.5 and 5 eV, a small sphere of it in water absorbs with its most prominent peak at 4.33 eV, where its cross-section for each volume is 86 μm² per μm³ and ε is −2.0 + 4.7i for the polarisation that absorbs most. The sphere's plasmon needs ε₁ near −3.5 and a small ε₂.", "From 4.73 eV to 4.79 eV, ε₁ is negative for one polarisation and positive for another. But to count as hyperbolic it has to be larger in size than ε₂ in both, and no such range is 0.05 eV wide. Within that stretch it comes nearest at 4.75 eV, where ε is −0.25 + 4.5i across c and 0.20 + 3.9i along c."]}, "run_times": {"this_property": ["r²SCAN single point with independent-particle optics (4 atoms, 1,296 k-points, 21 empty bands): 14 min on 4 vCPUs (AMD EPYC)."]}}